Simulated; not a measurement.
{"formula": "CsAuCl4", "space_group": "C2/c", "property": "large polarons", "method": {"name": "r²SCAN+rVV10, by Fröhlich's model and Feynman's solution of it, from the band masses, the Born charges and the vibrations at Γ, with the response to a field in r²SCAN", "program": "dft", "known_error": "In our tests on six simple semiconductors and halides, the electrons' coupling lay within 20% of the value that follows from measurements in five (listed by Devreese, arXiv:cond-mat/0004497) and was half of it in CuCl (whose measured phonon we took from memory), and holes, edges of d or f bands and compounds of Pb, Bi or Po weren't tested."}, "notes": ["Spin–orbit coupling is left out. Where an edge is made of the levels of Au, other than s levels, it can change that carrier's mass severalfold, and the other values change with the mass.", "Masses are in electron masses, at the polar phonons' energy from each band edge, and α is the Fröhlich coupling. The model leaves out short-range forces, which can trap a carrier whatever its α.", "Here k is in the reciprocal vectors of the cell that is given.", "The remaining notes are on the crystal's structure and ground state.", "In our tests on compounds of Rh, Ir, Pd, Pt or Au with oxygen or a halogen, the gap in r²SCAN+rVV10 was typically 30 to 50% narrower than HSE06's, which may itself be too wide."], "caution": "Some of these results are doubtful; see the notes after them.", "values": {"electron_frohlich_coupling": null, "electron_polaron_binding_meV": null, "electron_polaron_mass_m_e": null, "hole_frohlich_coupling": null, "hole_polaron_binding_meV": null, "hole_polaron_mass_m_e": null, "mean_longitudinal_polar_phonon_meV": null}, "structure": {"cell": {"a": 13.476, "b": 6.176, "c": 9.123, "beta": 107.97}, "sites": [["Cs", "4e", 0, 0.158, 0.25], ["Au", "4c", 0.25, 0.25, 0], ["Cl", "8f", 0.0782, 0.3471, 0.9414], ["Cl", "8f", 0.2172, 0.0507, 0.6283]], "relaxed_in": "r²SCAN+rVV10", "starting_structure": "a calculated one from the Materials Project"}, "ground_state": {"method": "r²SCAN+rVV10", "program": "dft", "energy_above_hull_meV_per_atom": 0, "magnetic_order": "none"}, "notes_on_the_results": {"notes": ["A polar vibration is so soft that the coupling depends on small errors in the forces. The lowest polar one lies at 31 cm⁻¹, and its kinetic energy is 59% Au and 41% Cl. Adding (2.5 meV)² to the square of each vibration's energy changes the coupling by more than our limit of 8%.", "ε∞ is 3.38 and ε₀ is 5.14, and 1/ε∞ − 1/ε₀, as a mean over directions, is 0.101. The longitudinal polar modes that screen most lie between 7 and 44 meV. One mean stands for them only roughly. Of all this, only ε∞ counts as a value.", "Electrons, at the zone-boundary point k = (0.5, 0.5, 0): the conductivity mass is 2.1, and α uses ⟨√m⟩² = 2.7. Summed over the polar modes, α is 5.99, and with a mean phonon of 12 meV the length √(ħ/2mω) is 10.9 Å. The polaron is bound by 78.7 meV, and its mass is 70. With the band's anisotropy, the coupling is taken to add to the polaron's mass as α = 8.08 would in a round band. By direction and band, the masses run from about 1.0 to 15 or more, so one mass stands for them only roughly. The polaron's binding and mass are unsure, since so strongly coupled a carrier may well trap itself and hop, which a large polaron's model doesn't describe. None of these numbers for the electrons counts as a value, since they rest on that soft vibration.", "Holes, at the zone-boundary point k = (1, 0, 0): the conductivity mass is 2.1, and α uses ⟨√m⟩² = 3.0. Summed over the polar modes, α is 5.92, and with a mean phonon of 12 meV the length √(ħ/2mω) is 10.2 Å. The polaron is bound by 80.5 meV, and its mass is 140. With the band's anisotropy, the coupling is taken to add to the polaron's mass as α = 9.15 would in a round band. By direction and band, the masses run from about 0.82 to 11 or more, so one mass stands for them only roughly. The polaron's binding and mass are unsure, since so strongly coupled a carrier may well trap itself and hop, which a large polaron's model doesn't describe. None of these numbers for the holes counts as a value, since they rest on that soft vibration, and since in r²SCAN+rVV10 another valley at the zone-boundary point k = (0.5, 0.5, −0.5), or a flat stretch of the band, lies within 0.05 eV of their edge, and the model leaves that out.", "The remaining notes are on the crystal's structure and ground state.", "Learned potentials relaxed some other structures of this formula and put them higher, and DFT didn't calculate them, so one may still be lower."]}, "run_times": {"this_property": ["r²SCAN+rVV10 finite-difference Γ-point phonons with their ground state (12 atoms, 48 k-points): 71 s on 16 vCPUs (AMD EPYC).", "r²SCAN DFPT permittivity and Born charges with their ground state (12 atoms, 48 k-points, further k-points of its own for the field's response): 20 s on 16 vCPUs (AMD EPYC).", "r²SCAN+rVV10 single point with band energies, 2 runs (12 atoms, 30 k-points): 14 s (bands at 105 k-points) and 18 s (bands at 189 k-points) on 16 vCPUs (AMD EPYC).", "r²SCAN+rVV10 single point with band energies, 3 runs (12 atoms, 30 k-points): from 9 s (bands at 6 k-points) to 14 s (bands at 17 k-points) on 4 vCPUs (AMD EPYC), summing to 33 s.", "Together these used 35 vCPU-minutes."]}}